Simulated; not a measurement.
{"material": "amorphous Si₆₂Zr₂₃B₁₅ oxide", "nominal_atomic_percent": {"B": 5.13, "O": 65.81, "Si": 21.2, "Zr": 7.86}, "how_its_cells_were_made": "The learned potential PET-MAD-S 1.6 cooled 6 melts of about 100 atoms (starting temperature 4200 to 4500 K) at 110 to 120 K/ps, with its pressure corrected to DFT's, to 45% of their starting temperature, and then to 300 K in a few ps. VASP, in r²SCAN+rVV10 without spin, then relaxed each glass's atoms and volume at 0 K. Springs kept the hot anions from pairing. So fast a quench leaves more disorder than a real glass has, and the composition may really crystallise or unmix.", "caution": "Some of these results are doubtful; see the notes after them.", "cell": "Number 2 of 6. One cell's values scatter about the glass's.", "atoms_in_the_cell": {"B": 4, "O": 66, "Si": 22, "Zr": 8}, "structure": {"method": "A learned potential's quench, last relaxed in r²SCAN+rVV10 by our DFT code.", "cubic_cell_side_angstrom": 11.101, "positions_angstrom": {"B": [[7.21, 4.35, 3.09], [1.47, 4.4, 7.75], [9.36, 10.95, 2.62], [3.42, 0.03, 9.9]], "O": [[4.57, 7.9, 0.23], [7.62, 4.74, 7.21], [9.88, 4.73, 5.81], [3.28, 5.96, 2.56], [3.53, 10.61, 2.29], [6.92, 8.79, 0.28], [5.68, 0.42, 4.68], [9.42, 3.59, 9.26], [7.24, 3.24, 2.32], [10.99, 7.15, 4.03], [0.89, 5.03, 1.8], [6.47, 5.5, 2.8], [10.72, 8.38, 0.97], [6.33, 9.03, 5.32], [9.21, 2.21, 5.4], [0.67, 10.38, 10.67], [1.91, 8.67, 3.26], [0.85, 8.93, 5.66], [3.88, 9.58, 4.65], [7.86, 1.47, 10.18], [8.1, 7.96, 9.2], [2.05, 10.78, 7.01], [4.23, 6.59, 9.0], [3.22, 8.39, 7.13], [10.7, 0.12, 5.96], [3.06, 3.69, 1.14], [8.69, 0.62, 7.63], [9.03, 0.89, 2.0], [5.46, 2.7, 0.32], [1.77, 3.49, 6.76], [2.31, 6.74, 5.01], [0.86, 3.99, 8.9], [10.75, 2.15, 7.55], [7.47, 4.26, 10.92], [8.06, 6.76, 5.62], [1.76, 1.24, 1.06], [5.39, 8.22, 2.59], [6.39, 1.67, 7.97], [1.83, 5.71, 7.62], [9.17, 9.93, 10.61], [3.03, 4.32, 4.52], [6.27, 0.22, 1.52], [9.88, 3.78, 0.71], [5.98, 2.98, 5.26], [7.81, 7.74, 2.79], [4.19, 4.39, 6.83], [9.66, 6.43, 7.71], [2.66, 6.03, 0.04], [9.37, 6.0, 10.33], [10.36, 3.62, 3.37], [4.73, 10.51, 6.9], [3.66, 2.01, 5.61], [10.72, 8.15, 9.47], [5.28, 5.53, 0.12], [4.75, 6.38, 4.95], [1.72, 11.04, 4.35], [0.0, 1.79, 10.17], [3.55, 10.04, 9.11], [7.99, 4.37, 4.22], [2.43, 0.96, 9.69], [5.48, 4.03, 9.1], [9.69, 9.88, 3.19], [9.5, 5.84, 2.12], [4.21, 0.15, 11.0], [7.0, 10.38, 9.17], [4.46, 2.11, 3.11]], "Si": [[10.65, 9.22, 10.71], [9.5, 7.12, 9.14], [2.44, 5.13, 1.39], [10.46, 4.56, 2.04], [5.2, 10.17, 5.39], [7.49, 0.79, 8.74], [10.83, 2.84, 8.98], [3.14, 3.5, 5.93], [1.16, 0.83, 10.73], [1.04, 10.54, 5.76], [4.99, 1.89, 4.61], [7.77, 9.29, 10.08], [2.75, 10.03, 3.58], [9.05, 4.44, 10.57], [3.41, 5.84, 4.16], [5.87, 4.06, 10.62], [4.07, 6.56, 10.57], [9.38, 3.67, 4.68], [9.79, 1.27, 6.62], [8.79, 5.67, 6.57], [3.35, 9.94, 7.51], [1.22, 7.87, 4.51]], "Zr": [[6.61, 7.31, 4.43], [6.11, 3.49, 7.24], [9.81, 7.76, 2.6], [6.34, 7.04, 1.39], [7.37, 1.77, 1.0], [3.53, 6.48, 7.16], [5.07, 9.81, 1.18], [3.69, 1.83, 1.33]]}}, "density": {"method": "The volume that VASP's r²SCAN+rVV10 gave after the learned potential's quench.", "known_error": "It was 4% from the measured density (root mean square) in 45 oxide glasses and dense films.", "g_per_cm3": 2.97}, "thermal_conductivity": {"method": "Calculated by the harmonic theory of Allen and Feldman, in r²SCAN+rVV10 without spin, by our plane-wave PAW DFT code. That relaxed the cell's atoms again at its volume, to 0.003 eV/Å, and found its force constants by perturbation theory, at 500 eV and Γ. They were interpolated to 4×4×4 wavevectors, with the long-ranged forces of the Born charges. A mode's diffusivity sums its couplings to the others by the heat flux, and we gave that sum's delta function a Gaussian's standard deviation of 1.4 meV, which is four spacings of the lower half of the modes. The modes have Bose–Einstein statistics, and the structure is frozen at every temperature. Anharmonicity, the long free paths of sound waves, any electrons' heat and a film's interfaces are left out.", "known_error": "It usually reads low, and it failed its check on films. For about 55 bulk oxide glasses at room temperature, it gave a median 0.8 of the measured value, and 0.65 to 1.1 for eight in ten. About a quarter of those were measured as diffusivities, which we multiplied by our own heat capacities. For 19 oxide and nitride films the median was 0.8 too, but that range was 0.5 to 1.6, and it predicted the changes between one laboratory's films no better than assuming none. In–Zn and In–Ga–Zn oxides read 0.45 to 0.75, and no oxide of Hf or Zr could be checked. Other temperatures are nearly unchecked, and the cold values can be much lower still, as Si₃N₄'s was at 100 K.", "at_300_k_w_per_m_k": 0.77, "along_x_y_and_z_at_300_k_w_per_m_k": [0.691, 0.859, 0.759], "by_temperature_w_per_m_k": {"100 K": 0.41, "150 K": 0.555, "200 K": 0.651, "250 K": 0.719, "300 K": 0.77, "400 K": 0.839, "500 K": 0.883, "600 K": 0.911}}, "dielectric_response": {"method": "Perturbation theory in r²SCAN+rVV10 by our DFT code, on a shifted 2×2×2 mesh, with the ions' part from the harmonic modes at Γ. One soft mode can dominate that part in a cell.", "known_error": "These weren't themselves checked against measurements. In 356 oxide cells both constants were a median 2% above those of a method in VASP, whose static constant erred by about 25% against measured oxides. That one was 1.6 to 1.8 times too high for five of nine films with much La or Zr, and only 0.4 to 0.6 of the four highest measured constants, those of Nb₂O₅, SrTa₂O₆, LaLuO₃ and a bismuth borate.", "electronic_dielectric_constant": 2.69, "static_dielectric_constant": 6.43, "mean_born_charges_e": {"B": 2.29, "O": -1.82, "Si": 3.4, "Zr": 4.54}}, "notes_on_the_results": {"caution": ["In this cell, as last relaxed in r²SCAN+rVV10 by our DFT code, boron has only two neighbours within 2 Å at 1 of 4 sites. The learned potential's fast quench often leaves such atoms, which a real glass needn't have. In r²SCAN+rVV10, cells with them typically have a harmonic mode at 1,800 to 2,100 cm⁻¹, which cells without them lack."]}, "run_times": ["r²SCAN+rVV10 relaxation, perturbation theory with a field and Allen–Feldman sums in our DFT code (100 atoms): 393 s on 16 vCPUs (AMD EPYC)."]}